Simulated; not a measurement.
{"film": "amorphous In–Ga oxide (In:Ga = 1:1)", "defect": "an oxygen vacancy", "method": "Plane-wave PAW DFT in VASP 6.6.1, with the potentials In_d, Ga_d_GW, Zn, O and H, at 450 eV, in a periodic amorphous cell of about 72 metal atoms, made self-consistent at the one k-point (¼, ¼, ¼). Each run begins with a rough one in PBEsol, which in a charged cell gives a BRMIX warning, as it starts from neutral atoms. Every run is a single point at a structure that r²SCAN relaxed in our DFT code, in a cell that a learned potential had quenched. A defect's structure is a minimum from a search about one site. It needn't be the lowest there, nor its charge the stable one. The cell has one defect for about 100 O, and a uniform background cancels any charge. Its O are matched to the perfect film's by the least movement, which also names any vacant site, and a distance from the defect is from the nearest of that site and its H. r²SCAN and LAK are meta-GGAs, and HSE06 is a screened hybrid. A shift is a core electron's binding energy, as XPS sees it, less its element's mean in the perfect cell. An initial-state shift has no hole, and is that of the depth of r²SCAN's 1s level, for the metals too. A shift with the hole comes from the cost in total energy of taking an electron from one atom's O 1s, In 3d, Ga 2p or Zn 2p shell and out of the cell, while the valence electrons relax, without spin, and the atoms and the other core electrons are held. That cost less the 1s level's depth is set against its mean over eight O, or two atoms of that metal, drawn at random from the perfect cell, and the difference is added to the initial-state shift. A defect's cell is aligned with the perfect one on the levels of the half of the atoms that lie furthest from the defect. The atoms described are any hydroxyl's O, the nearest metal to any H on metal and, where electrons are trapped, the nearby metal or pair of metals whose spheres gain most s electrons in r²SCAN. Beside an H, those must also match the metals that hold the electrons in our DFT code. If that leaves no O or no metal, the most changed one is added, which is that within 4 Å whose 1s level the defect moves most, up or down. In, Ga and Zn count as bonded to O within 2.65, 2.35 and 2.5 Å, and to H within 2.45, 2.2 and 2.25, and H to O within 1.3.", "film's_making": "The film is modelled by 8 cubic, periodic and stoichiometric cells of 180 atoms, with no surface and no hydrogen of their own. A learned potential cooled each from a melt, at 10 K/ps from 1,900 to 700 K, at no pressure. r²SCAN relaxed the cells to zero pressure, though a cube keeps a shear stress of about 1 GPa, and aged them: it put a vacancy (neutral, and +2) or a proton at each O, or a hydride beside each metal atom, relaxed, undid that and relaxed again, and kept any form that was over 0.04 eV lower with no O–O or metal–metal bond. A wider search can still find lower ones. A sputtered or ALD film isn't made so, and its structure may differ.", "known_errors": "An initial-state shift can have the wrong sign beside a defect: in our first 450 or so defects, r²SCAN's hole added 0.4 to 1.0 eV at a hydroxyl, and took 0.3 to 1.0 eV from a metal with trapped electrons, 0.2 ± 0.1 from a hydride's metal and 0.1 ± 0.2 from an O beside a vacancy. Beside a charged defect that was alone, with no free carriers, the shifts would be roughly 0.2 eV higher for each positive charge and lower for each negative one, which can be 100% of them, and that isn't added. The few drawn atoms leave the zero of the shifts with a hole unsure by about 0.04 eV, or 8% of a shift of 0.5 eV. In five defects' cells, a cutoff of 600 eV or four k-points moved r²SCAN's shifts by at most 0.01 eV, or 2% of their mean size. Between gases, such shifts were within about 5% of those of PySCF with all electrons, though each metal had only two or three gases. No larger cell was tried, and no second code has repeated a film.", "lab_check": "Against hydroxyls' measured O 1s shifts in eight crystalline hydroxides and oxyhydroxides, r²SCAN's were 14% (0.16 eV) off on average, mostly too small, which passes our bar of 25%. LAK's and HSE06's were 12% off. In amorphous InGaZnO₄, ZnGa₂O₄ and ZnAl₂O₄, seven separations of O 1s from a metal's line, less the same in that metal's own oxide, were 92% (0.23 eV) off in r²SCAN, which misses that bar, though the sources themselves scatter by 0.1 to 0.3 eV. The shifts of metal–metal bonds in GaSe and InSe had the right sign and were 33% too small, but are too few for a test. No shift at a vacancy or a hydride was checked.", "series": "XPS shifts: oxygen vacancies in amorphous In–Ga oxide (In:Ga = 1:1)", "cell": {"name": "cell 5, site 99, from a later search", "atoms_with_no_defect": "In36 Ga36 O108", "side_Å": 13.21, "film's_density_g/cm³": 6.02}, "charge": "+2", "metals_about_the_vacant_site_in_the_perfect_film": "InGa2", "atoms_within_4_Å_of_the_defect_or_described_below,_by_their_numbers_in_this_cell,_xyz_in_Å": "the vacant site: 0.00 0.00 0.00; O 162: 1.07 -0.73 0.62; Ga 57: 0.65 -1.53 -0.99; Ga 69: -0.04 -0.42 2.08; O 94: 0.53 -0.17 -2.30; In 14: -0.52 2.30 0.06; O 123: -1.22 1.16 1.72; O 119: -1.66 -1.38 1.93; O 99: -0.91 -2.62 -1.18; O 148: 0.96 2.56 -1.41; O 77: -2.43 1.71 -0.86; O 103: 1.34 0.69 2.82; In 16: -3.17 -0.03 1.31; O 159: 1.18 3.07 1.09; O 113: 1.88 -2.84 -1.13; In 0: 3.15 -0.71 1.58; In 13: 2.35 1.00 -2.59; Ga 70: -0.83 0.38 -3.60; O 139: 3.69 0.50 -1.12; O 166: -3.81 -0.71 -0.60", "atoms": [{"line": "O 1s of atom 123", "is": "the most changed O within 4 Å", "neighbours_(and_how_many_O_each_metal_has)": "Ga at 2.01 Å (5 O), In at 2.12 Å (5 O), In at 2.16 Å (5 O), In at 2.32 Å (5 O)", "from_the_defect_Å": 2.4, "in_the_perfect_film": "In at 2.03 Å (5 O), In at 2.09 Å (6 O), In at 2.12 Å (5 O)", "moved_from_there_Å": 0.45, "initial-state_shift_in_r²SCAN_eV": 0.91, "of_which_the_change_from_the_perfect_film_eV": 1.44, "shift_with_the_hole_eV": {"r²SCAN": 0.75, "LAK": 0.75, "HSE06": 0.8}}, {"line": "In 3d of atom 14", "is": "the most changed metal within 4 Å", "neighbours": "O at 2.10, 2.12, 2.13, 2.13 and 2.20 Å; nearest metal Ga at 2.95 Å", "from_the_defect_Å": 2.36, "in_the_perfect_film": "O at 2.09, 2.15, 2.16, 2.18, 2.20 and 2.24 Å; nearest metal Ga at 2.99 Å", "moved_from_there_Å": 0.22, "initial-state_shift_in_r²SCAN_eV": 0.65, "of_which_the_change_from_the_perfect_film_eV": 0.91, "shift_with_the_hole_eV": {"r²SCAN": 0.62, "LAK": 0.62, "HSE06": 0.7}}], "other_atoms_within_4_Å": {"columns": "the atom (and its neighbours), its distance from the defect in Å, its initial-state shift in r²SCAN, and the change in that from the perfect film, in eV", "rows": ["O 162 (InGa2, was In2Ga) 1.44 0.44 0.90", "Ga 57 (4 O) 1.94 0.14 0.15", "Ga 69 (5 O, was 4 O) 2.12 0.49 0.63", "O 94 (InGa2) 2.36 0.56 0.24", "O 119 (InGa2) 2.89 0.28 0.34", "O 99 (Ga3) 3.01 0.89 0.21", "O 148 (In3Ga) 3.07 0.44 0.25", "O 77 (InGa2) 3.10 0.50 0.48", "O 103 (In2Ga2, was InGa2) 3.20 0.49 0.47", "In 16 (5 O) 3.43 0.77 0.40", "O 159 (InGa2) 3.46 0.02 0.24", "O 113 (In2Ga) 3.59 -0.38 0.02", "In 0 (6 O, was 5 O) 3.59 0.30 0.62", "In 13 (5 O) 3.64 0.38 0.08", "Ga 70 (5 O) 3.71 -0.13 0.10", "O 139 (In2Ga) 3.89 0.07 0.06", "O 166 (In2Ga) 3.92 0.41 0.06"]}, "initial-state_shifts_in_r²SCAN_of_the_cell's_107_O": {"mean_change_from_the_perfect_film_of_the_12_within_4_Å_eV": 0.39, "greatest_eV": {"here": 0.91, "at_the_same_sites_in_the_perfect_film": 0.98}, "number_over_+0.8_eV": {"here": 3, "at_the_same_sites_in_the_perfect_film": 2}}, "rough_addition_to_the_shifts_beside_the_defect_if_it_were_alone,_with_no_background_or_free_carriers,_as_a_point_charge_in_the_film's_calculated_static_permittivity_eV": 0.39, "mean_seconds_for_one_hole_on_16_vCPUs,_with_the_last_two_starting_from_r²SCAN's_orbitals": {"the start in PBEsol": 336, "r²SCAN": 512, "LAK": 656, "HSE06": 3766}, "run_times": ["r²SCAN ground state, with core levels and field gradients, in VASP, 2 runs (179 to 180 atoms): 792 to 868 s each on 16 vCPUs (AMD EPYC, Intel Xeon).", "single points with a core hole in r²SCAN, then LAK, then HSE06, in VASP, 2 runs (179 atoms): 4,569 to 5,971 s each on 16 vCPUs (AMD EPYC).", "LAK ground state, with core levels and field gradients, in VASP (179 atoms): 1,050 s on 16 vCPUs (AMD EPYC).", "HSE06 ground state, with core levels and field gradients, in VASP (179 atoms): 3,503 s on 16 vCPUs (AMD EPYC)."]}